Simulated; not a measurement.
{"formula": "Mg30ZnVO32", "space_group": "P4/mmm", "property": "electric field gradients and quadrupole couplings", "method": {"name": "r²SCAN+U (U = 1 eV on V)", "program": "dft", "known_error": "In our tests on 74 crystals, none a known magnet or with a U, 83 quadrupole couplings lay typically 10% from the measured ones, but small ones can be far off, and in four salts with nearly degenerate d orbitals Fe's Mössbauer splittings were mostly 1.6 to 3 times too large."}, "notes": ["The gradients are for atoms at rest. Vzz is the tensor's principal value of largest size. A coupling is the size of eQVzz/h, for the isotope's tabulated quadrupole moment Q (Stone, IAEA, INDC(NDS)-0833, 2021). A site's number counts its element's sites in the structure's order.", "The gradients are those of the magnetic state, whose order, uneven filling of the orbitals or slight distortion can give a site a gradient or an asymmetry that the structure's symmetry forbids. Where it makes a site's atoms differ, the largest is given. An NQR line leaves out the hyperfine field of that order, which would split it.", "The remaining notes are on the crystal's structure and ground state.", "In our tests on oxides, the gap in r²SCAN with a U missed measured ones by 0.5 eV on average, and was about as often too wide as too narrow.", "r²SCAN+U can choose the wrong magnetic order, or give one to a crystal that really has none."], "caution": "Some of these results are doubtful; see the notes after them.", "structure": {"cell": {"a": 8.423, "c": 8.423}, "sites": [["Mg", "1a", 0, 0, 0], ["Mg", "1c", 0.5, 0.5, 0], ["Mg", "2e", 0, 0.5, 0.5], ["Mg", "2f", 0, 0.5, 0], ["Mg", "4j", 0.2499, 0.2499, 0], ["Mg", "4k", 0.2495, 0.2495, 0.5], ["Mg", "8s", 0.2499, 0, 0.25], ["Mg", "8t", 0.2495, 0.5, 0.2496], ["Zn", "1b", 0, 0, 0.5], ["V", "1d", 0.5, 0.5, 0.5], ["O", "2g", 0, 0, 0.247], ["O", "2h", 0.5, 0.5, 0.2455], ["O", "4i", 0, 0.5, 0.2494], ["O", "4l", 0.25, 0, 0], ["O", "4m", 0.2523, 0, 0.5], ["O", "4n", 0.2496, 0.5, 0], ["O", "4o", 0.2456, 0.5, 0.5], ["O", "8r", 0.25, 0.25, 0.2504]], "relaxed_in": "r²SCAN+U (U = 1 eV on V)", "starting_structure": "a calculated one from the Materials Project"}, "values": {"sites": {"Mg1": {"Vzz_1e21_V_per_m2": -0.157, "asymmetry": 0.0, "isotope": "25Mg", "quadrupole_coupling_size_MHz": 0.755, "highest_NQR_line_MHz": 0.226}, "Mg2": {"Vzz_1e21_V_per_m2": -0.36, "asymmetry": 0.0, "isotope": "25Mg", "quadrupole_coupling_size_MHz": 1.72, "highest_NQR_line_MHz": 0.515}, "Mg3": {"Vzz_1e21_V_per_m2": -0.3, "asymmetry": 0.69, "isotope": "25Mg", "quadrupole_coupling_size_MHz": 1.43, "highest_NQR_line_MHz": 0.398}, "Mg4": {"Vzz_1e21_V_per_m2": 0.05, "asymmetry": 0.77, "isotope": "25Mg", "quadrupole_coupling_size_MHz": 0.242, "highest_NQR_line_MHz": 0.066}, "Mg5": {"Vzz_1e21_V_per_m2": 0.056, "asymmetry": 0.25, "isotope": "25Mg", "quadrupole_coupling_size_MHz": 0.27, "highest_NQR_line_MHz": 0.08}, "Mg6": {"Vzz_1e21_V_per_m2": 0.161, "asymmetry": 0.12, "isotope": "25Mg", "quadrupole_coupling_size_MHz": 0.777, "highest_NQR_line_MHz": 0.232}, "Mg7": {"Vzz_1e21_V_per_m2": 0.055, "asymmetry": 0.19, "isotope": "25Mg", "quadrupole_coupling_size_MHz": 0.266, "highest_NQR_line_MHz": 0.079}, "Mg8": {"Vzz_1e21_V_per_m2": 0.073, "asymmetry": 0.56, "isotope": "25Mg", "quadrupole_coupling_size_MHz": 0.352, "highest_NQR_line_MHz": 0.1}, "Zn": {"Vzz_1e21_V_per_m2": 0.21, "asymmetry": 0.0, "isotope": "67Zn", "quadrupole_coupling_size_MHz": 0.629, "highest_NQR_line_MHz": 0.189}, "V": {"Vzz_1e21_V_per_m2": 0.063, "asymmetry": 0.0, "Vzz_axis": "along c (towards a neighbouring O)", "isotope": "51V", "quadrupole_coupling_size_MHz": 0.08, "highest_NQR_line_MHz": 0.017}, "O1": {"Vzz_1e21_V_per_m2": 1.72, "asymmetry": 0.0, "isotope": "17O", "quadrupole_coupling_size_MHz": 1.06, "highest_NQR_line_MHz": 0.319}, "O2": {"Vzz_1e21_V_per_m2": 0.98, "asymmetry": 0.0, "isotope": "17O", "quadrupole_coupling_size_MHz": 0.604, "highest_NQR_line_MHz": 0.181}, "O3": {"Vzz_1e21_V_per_m2": 0.08, "asymmetry": 0.7, "isotope": "17O", "quadrupole_coupling_size_MHz": 0.05, "highest_NQR_line_MHz": 0.014}, "O4": {"Vzz_1e21_V_per_m2": -0.07, "asymmetry": 0.54, "isotope": "17O", "quadrupole_coupling_size_MHz": 0.044, "highest_NQR_line_MHz": 0.012}, "O5": {"Vzz_1e21_V_per_m2": 1.78, "asymmetry": 0.07, "isotope": "17O", "quadrupole_coupling_size_MHz": 1.1, "highest_NQR_line_MHz": 0.329}, "O6": {"Vzz_1e21_V_per_m2": 0.1, "asymmetry": 0.59, "isotope": "17O", "quadrupole_coupling_size_MHz": 0.062, "highest_NQR_line_MHz": 0.018}, "O7": {"Vzz_1e21_V_per_m2": 0.98, "asymmetry": 0.03, "isotope": "17O", "quadrupole_coupling_size_MHz": 0.61, "highest_NQR_line_MHz": 0.183}, "O8": {"Vzz_1e21_V_per_m2": 0.056, "asymmetry": 1.0, "isotope": "17O", "quadrupole_coupling_size_MHz": 0.035, "highest_NQR_line_MHz": 0.009}}}, "ground_state": {"method": "r²SCAN+U", "program": "dft", "energy_above_hull_meV_per_atom": 13, "magnetic_order": "ferromagnetic", "kind_of_order_is_decided_in_this_method": false}, "notes_on_the_results": {"notes": ["By Löwdin's projections, V's d orbitals hold 3.71 electrons, and dxy + dx²−y² − (dxz + dyz)/2 − dz² is 0.00, with z along the axis of Vzz. These counts move charge from anions to cations, so they compare only between sites with like neighbours, and to about 0.03 electron. A positive imbalance makes Vzz more positive, but uneven p orbitals, which aren't counted, often outweigh it.", "Where the asymmetry is near 1, Vzz's sign and axis say little.", "The remaining notes are on the crystal's structure and ground state.", "The magnetic order is undecided, since the lowest states are too close to rank with confidence. The spins lie 8.4 Å or more apart and hardly couple, so they would be paramagnetic at all but the lowest temperatures."]}, "run_times": {"this_property": ["r²SCAN+U single point with electric field gradients (64 atoms, 150 k-points, spin-polarised): 2.5 min on 16 vCPUs (Intel Xeon).", "r²SCAN+U single point (64 atoms, 150 k-points, spin-polarised): 2.2 min on 16 vCPUs (Intel Xeon).", "Together these used 75 vCPU-minutes."]}}